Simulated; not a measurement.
{"title": "On bare anatase TiO₂(101), one Ti atom takes 2 acac", "sort": "removal by an acid", "process": "A model of a step in thermal atomic layer etching. Materials and reagents are varied systematically, so this pair needn't be a known or workable etch.", "surface": "bare anatase TiO₂(101). The reacting atom is one of the top Ti atoms, chosen for its low coordination. It starts with 5 O as neighbours.", "notation": "Each energy is that of its equation's right side less the left, so it's negative where energy is released. What isn't in square brackets is a gas. acac is acetylacetonate.", "series": [{"series": "On oxides, a metal atom takes 2 acac", "what_changes": "the surface", "here": "bare anatase TiO₂(101)"}, {"series": "On bare anatase TiO₂(101), one Ti atom takes 2 of an anionic ligand", "what_changes": "the ligand", "here": "acac"}, {"series": "On bare anatase TiO₂(101), one Ti atom takes one acac after another", "what_changes": "their number", "here": 2}], "method": {"slab": "The slab was cut from the bulk crystal, with 4 corrugated layers, of which the lowest is held. Its back is bare and relaxed. For this record DFT relaxed all but the 48 held atoms of the slab's 192 (Ti₆₄O₁₂₈), in a periodic cell of 12.73 by 12.73 Å at 107° (1.55 nm²) that is 32.5 Å high.", "dft": "Plane-wave PAW DFT in our DFT code, with a cutoff of 570 eV (around which the plane waves fade out), the Γ point alone, Gaussian smearing of 0.02 eV and a dipole correction. Each gas is one molecule in a box, at the same cutoff. Structures were converged on r²SCAN+rVV10's own forces, to 0.03 eV/Å unless a doubt says otherwise, by our optimiser, in which a learned potential only chooses the next point. Each energy is then a single point with a search for lower electronic states, magnetic ones included. The values in HSE06-D3(BJ), rev-vdW-DF2, RPBE and ωB97M-V are such single points on r²SCAN+rVV10's structures, and not those methods' own minima or saddles. RPBE has no dispersion term, so can put a state that dispersion binds, as it does a large adsorbed molecule, far too high.", "search": "Each changed surface was searched with the potential PET-MAD-S 1.6, learned from r²SCAN without spin, with D3(BJ) added, in 432 relaxations from random starts, short hot dynamics, ligands placed anew, hops of anions and hops of protons. Only forms in which every ligand is whole and bonded to the reacting atom, and no other metal atom has moved by over 1.6 Å, were counted. Those counts include a deeper search, from new starts and with more moves of anions, for the surface with 1 acac on its Ti atom and 1 H on its O atoms and the surface with 2 acac on its Ti atom and 2 H on its O atoms. More starts were then made from these states' forms and their relatives' (with other ligands, or more or fewer, on this slab or a like one), and most were first relaxed and ranked with a second learned potential. Such a start led DFT to the given form of [the surface with 2 acac on its Ti atom and 2 H on its O atoms]. This record's counts and times leave out that ranking, and the starts that weren't kept. Molecules' shapes and spins were searched with the learned potential OrbMol-v2. DFT relaxed the lowest one or few of each, and its own lowest is given. A lower form may exist."}, "known_errors": ["This sort missed our check against whether acetylacetone etches oxide powders continuously, a little or not at all, which tests only an order. Over 9 cases, the energy of an atom's whole removal from one flat face in r²SCAN+rVV10 put 7 of 20 like pairs (35%) in the measured order, where the mark was 75% and chance gives 50%. So these energies alone don't tell which oxides an acid etches. No other acid was tested. Split afterwards, 4 of 6 pairs of one valence were right, but only 3 of the other 14. The likely reason is that these energies lack the entropy of the gas that is used up, and so favour a metal that takes more ligands.", "A search with twice the effort and another seed led DFT to a form of one of the changed surfaces over 0.1 eV lower in 11 of 46 repeated cases (by up to 1.33 eV). Those repeats were made without any deeper search. On halides, slabs with 1.5 to 2.1 times the atoms changed 12 cases' energies by 0.076 eV on average (2.1% of their mean size), and by at most 0.22. VASP, on the same structures and where it found the same total moments, changed 26 cases' energies by 0.035 eV on average (1.3% of their mean size), and by at most 0.18. A finer k-mesh changed 24 cases' energies by 0.007 eV on average (0.2% of their mean size), and by at most 0.08.", "With two or more ligands on the atom, one search alone can miss a far lower form. ", "Molecules and crystals passed our check of the changes between like cases, against measured or tabulated enthalpies, which include the vibrations that these energies lack. r²SCAN+rVV10's mean errors, with their shares of the enthalpies' mean size, were 0.17 eV (5%) for 19 sublimations of halides, 0.10 eV (9%) for 13 gaseous dimers and adducts, 0.31 eV (33%) for 9 gas reactions that each exchange two to four F for Cl (half of it from InF₃ alone) and 0.33 eV (35%) for 4 reactions that form gaseous acetylacetonates. In the first two groups its values mostly lie above the enthalpies. On r²SCAN+rVV10's structures the four shares were 4, 8, 50 and 52% in HSE06-D3(BJ); 11, 10, 39 and 46% in rev-vdW-DF2; 43, 42, 41 and 53% in RPBE; 4, 5, 35 and 24% in ωB97M-V.", "Energies are electronic ones, extrapolated to no smearing, with no zero-point, thermal or entropy terms and no spin–orbit coupling. They hold for this slab and coverage, and the slab's size wasn't varied for this case.", "These are differences between minima. No barrier was calculated, nor any decomposition of the ligands, and each gas is the one written molecule, though some would condense or form larger ones."], "values": [{"quantity": "energy to take up the last ligand from its acid", "definition": "[the surface with 1 acac on its Ti atom and 1 H on its O atoms] + Hacac → [the surface with 2 acac on its Ti atom and 2 H on its O atoms]", "eV": {"r²SCAN+rVV10": -1.36, "HSE06-D3(BJ)": -1.35, "rev-vdW-DF2": -1.05, "ωB97M-V": -1.4}}], "notes": ["With 2 acac, 1 of the surface's own O has changed site. That state's energy includes this, on which the methods can differ much."], "states": {"about": "All of these are r²SCAN+rVV10's, unless a key names another method. An atom's number is its place in the cell, and a bonded neighbour is any atom within about 1.3 times the sum of the covalent radii. A slab's gap and edges are those of the whole thin slab at its k-points, surface states and underside included, so they aren't the material's own. The dipole is the whole cell's, and is positive where its positive end is on top. Numbers differ from state to state. Positions are those of the reacting atom, its ligands and their bonded neighbours, or of the atoms around a vacancy, with the vacuum along +z.", "each": [{"state": "the starting surface", "formula": "Ti₆₄O₁₂₈", "bonded_neighbours_Å": {"Ti181": "O149 1.77, O189 1.82, O173 1.97, O175 1.97, O164 2.03"}, "bonds_that_tie_it_to_the_surface_Å": {"Ti181": [1.77, 1.82, 1.97, 1.97, 2.03]}, "bader_charges_e": {"Ti181": 2.29}, "gap_eV": {"r²SCAN+rVV10": 2.84, "HSE06-D3(BJ)": 3.98}, "band_edges_from_the_vacuum_eV": {"r²SCAN+rVV10": {"highest_filled": -7.83, "lowest_empty": -4.99}, "HSE06-D3(BJ)": {"highest_filled": -8.55, "lowest_empty": -4.58}}, "dipole_e_Å": 0.01, "positions_Å": "O149 4.03 8.75 16.42; O164 6.37 7.03 17.39; O173 4.08 6.37 18.14; O175 6.32 9.41 18.14; Ti181 4.79 8.19 17.92; O189 3.51 9.14 18.80"}, {"state": "the surface with 1 acac on its Ti atom and 1 H on its O atoms", "formula": "Ti₆₄C₅H₈O₁₃₀", "other_starts_relaxed_by_dft_lie_higher_by_eV": [0.12, 0.13], "bonded_neighbours_Å": {"Ti181": "O189 1.83, O149 1.92, O173 1.97, O175 1.97, O193 1.98, O164 2.09", "H207": "O186 0.97"}, "bonds_that_tie_it_to_the_surface_Å": {"Ti181": [1.83, 1.92, 1.97, 1.97, 2.09]}, "ligands'_bonds_to_metal_atoms_Å": ["acac: O193–Ti181 1.98, O199–Ti179 2.01"], "rise_from_its_starting_place_Å": 0.22, "bader_charges_e": {"Ti181": 2.35, "O193": -1.23, "O199": -1.24, "sum over the ligands": -0.57}, "gap_eV": {"r²SCAN+rVV10": 2.29, "HSE06-D3(BJ)": 3.12}, "dipole_e_Å": 0.8}, {"state": "the surface with 2 acac on its Ti atom and 2 H on its O atoms", "formula": "Ti₆₄C₁₀H₁₆O₁₃₂", "other_starts_relaxed_by_dft_lie_higher_by_eV": [0.3, 0.76, 0.93, 0.98, 1.03], "bonded_neighbours_Å": {"Ti181": "O164 1.86, O175 1.89, O149 1.90, O195 1.97, O173 2.01, O215 2.26", "H193": "O189 0.97", "H194": "O189 0.97"}, "bonds_that_tie_it_to_the_surface_Å": {"Ti181": [1.86, 1.89, 1.9, 2.01]}, "ligands'_bonds_to_metal_atoms_Å": ["acac: O195–Ti181 1.97, O201–Ti183 1.97", "acac: O209–Ti184 2.01, O215–Ti157 2.18, O215–Ti181 2.26"], "rise_from_its_starting_place_Å": 0.15, "bader_charges_e": {"Ti181": 2.36, "O195": -1.25, "O201": -1.24, "O209": -1.23, "O215": -1.26, "sum over the ligands": -1.21}, "gap_eV": {"r²SCAN+rVV10": 2.16, "HSE06-D3(BJ)": 2.99}, "band_edges_from_the_vacuum_eV": {"r²SCAN+rVV10": {"highest_filled": -5.92, "lowest_empty": -3.76}, "HSE06-D3(BJ)": {"highest_filled": -6.37, "lowest_empty": -3.38}}, "dipole_e_Å": 1.05, "positions_Å": "O149 3.85 8.82 16.63; Ti157 2.39 10.00 17.21; O164 6.25 7.12 17.35; O173 4.01 6.39 18.12; O175 6.19 9.54 17.74; Ti181 4.92 8.19 18.07; Ti183 6.97 11.29 18.16; Ti184 1.76 12.84 18.13; O189 3.57 4.40 19.97; H193 4.52 4.59 19.84; H194 3.55 3.43 19.91; O195 5.58 8.16 19.92; C196 6.36 7.86 20.89; C197 6.20 6.48 21.45; C198 7.35 8.69 21.43; C199 7.82 9.92 20.94; C200 8.98 10.58 21.61; O201 7.34 10.52 19.94; H202 6.54 5.77 20.69; H203 6.77 6.34 22.37; H204 5.14 6.27 21.63; H205 7.88 8.29 22.28; H206 9.28 10.08 22.52; H207 9.81 10.58 20.89; H208 8.73 11.62 21.81; O209 2.24 12.06 19.92; C210 1.54 11.33 20.68; C211 0.46 12.01 21.47; C212 1.72 9.95 20.84; C213 2.61 9.07 20.20; C214 2.82 7.76 20.91; O215 3.23 9.28 19.09; H216 0.82 12.97 21.85; H217 -0.35 12.23 20.77; H218 0.08 11.39 22.28; H219 1.18 9.51 21.66; H220 1.86 7.35 21.22; H221 3.33 7.04 20.28; H222 3.41 7.95 21.81"}, {"state": "Hacac", "formula": "C₅H₈O₂", "bonded_neighbours_Å": {"H1": "O8 1.03"}, "bader_charges_e": {"H1": 0.65, "O8": -1.2}}]}, "run_times": ["r²SCAN+rVV10 relaxation in our DFT code, with the learned potential PET-MAD choosing the steps, 11 runs (192 to 222 atoms): 134 to 522 s each on 16 vCPUs (AMD EPYC, AMD EPYC 9755, Intel Xeon).", "r²SCAN+rVV10 single point in our DFT code, with a search for lower electronic states, 11 runs (192 to 222 atoms): 190 to 919 s each on 16 vCPUs (AMD EPYC, AMD EPYC 9755, Intel Xeon).", "search for low forms with the learned potential PET-MAD and D3(BJ), 6 runs (195 to 222 atoms): 3,645 to 7,698 s each on 16 vCPUs (AMD EPYC).", "search for low forms with the learned potential PET-MAD and D3(BJ) (192 atoms): 4,160 s on 32 vCPUs (AMD EPYC).", "rev-vdW-DF2 single point in our DFT code, with a search for lower electronic states, 3 runs (192 to 222 atoms): 201 to 254 s each on 16 vCPUs (AMD EPYC, AMD EPYC 9755).", "RPBE single point in our DFT code, with a search for lower electronic states, 3 runs (192 to 222 atoms): 111 to 263 s each on 16 vCPUs (AMD EPYC, AMD EPYC 9755, Intel Xeon).", "HSE06-D3(BJ) single point in our DFT code, with a search for lower electronic states, 2 runs (192 to 207 atoms): 30 to 34 s each on one H200.", "ωB97M-V single point in our DFT code, with a search for lower electronic states, 2 runs (192 to 207 atoms): 55 to 79 s each on one H200.", "HSE06-D3(BJ) single point in our DFT code, with a search for lower electronic states (222 atoms): 30 s on one H100.", "ωB97M-V single point in our DFT code, with a search for lower electronic states (222 atoms): 90 s on one H100.", "search for a molecule's low forms with the learned potential OrbMol-v2 (15 atoms): 105 s on 8 vCPUs (AMD EPYC).", "r²SCAN+rVV10 relaxation of a molecule in our DFT code, with the learned potential OrbMol-v2 choosing the steps (15 atoms): 28 s on 16 vCPUs (AMD EPYC).", "r²SCAN+rVV10 single point of a molecule in our DFT code, with a search for lower electronic states (15 atoms): 48 s on 8 vCPUs (AMD EPYC).", "rev-vdW-DF2 single point of a molecule in our DFT code, with a search for lower electronic states (15 atoms): 30 s on 8 vCPUs (AMD EPYC).", "RPBE single point of a molecule in our DFT code, with a search for lower electronic states (15 atoms): 18 s on 8 vCPUs (AMD EPYC).", "HSE06-D3(BJ) single point of a molecule in our DFT code, with a search for lower electronic states (15 atoms): 13 s on one H200.", "ωB97M-V single point of a molecule in our DFT code, with a search for lower electronic states (15 atoms): 21 s on one H200."]}